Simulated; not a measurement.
{"formula": "SrMnO3", "space_group": "P6_3/mmc", "property": "altermagnetism and spin splitting", "method": {"name": "r²SCAN+U (U = 1.7 eV on Mn)", "program": "dft", "known_error": "Its classing of a given order agreed with a second analysis for all 137 antiferromagnets in our tests, so it is as sure as the calculated order and structure."}, "notes": ["The remaining notes are on the crystal's structure and ground state.", "In our tests on oxides, the gap in r²SCAN with a U missed measured ones by 0.5 eV on average, and was about as often too wide as too narrow.", "r²SCAN+U can choose the wrong magnetic order, or give one to a crystal that really has none."], "structure": {"cell": {"a": 5.448, "c": 9.077}, "sites": [["Sr", "2a", 0, 0, 0], ["Sr", "2c", "1/3", "2/3", 0.25], ["Mn", "4f", "1/3", "2/3", 0.6131], ["O", "6g", 0.5, 0, 0], ["O", "6h", 0.8189, 0.6378, 0.25]], "relaxed_in": "r²SCAN+U (U = 1.7 eV on Mn)", "starting_structure": "a measured one from the Crystallography Open Database"}, "values": {"is_altermagnet": false, "largest_spin_moment_within_a_sphere_μB": 2.51, "best_other_order_less_best_altermagnet_meV_per_magnetic_atom": -60}, "measured": ["Measured on SrMnO3 (Pm-3m): ordered moment 2.6 μB (for Mn, 77 K, neutron diffraction).", "Measured on SrMnO3 (cubic perovskite, Pm-3m): ordered moment 2.6 μB (for Mn)."], "ground_state": {"method": "r²SCAN+U", "program": "dft", "energy_above_hull_meV_per_atom": 0, "magnetic_order": "antiferromagnetic"}, "notes_on_the_results": {"notes": ["In the calculated order, spins are opposed in all of the Mn–Mn pairs at 2.49 Å. The real crystal's pattern can be another.", "It isn't an altermagnet, since an inversion takes one spin's atoms to the other's, which makes the two spins' bands the same at every k-point. Of the orders that were searched, the best altermagnet lies 60 meV per Mn higher. That compares the best order of each sort on the structure and k-points of the search's rougher runs, and so leaves out what each gains by relaxing."]}}